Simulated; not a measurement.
{"formula": "MoTeO6", "space_group": "R-3", "property": "point defect", "of": {"defect": "interstitial Mo"}, "method": {"name": "r²SCAN supercell at one k-point, searched from several starting structures in PBEsol, corrected for its size, and set against HSE06's band edges", "program": "VASP 6.6.1, with our DFT code for the band edges and the permittivity, and pydefect 0.10.1 for the correction"}, "notes": ["Charges from +6 to +2 were calculated, in a supercell of 64 atoms whose images lie 10.1 Å apart. There, at one mean-value k-point, away from Γ, VASP relaxed 13 defect structures with PBEsol, and then, with r²SCAN, the best at each charge that the defect held. A relaxation stops, often at its first step in the second functional, once it is predicted to gain under 4 meV more in the first or 8 meV in the second, and that gain is counted. One that runs out of steps may have up to 50 meV left. The size correction (after Kumagai and Oba) uses a static permittivity of 50 to 61 by axis.", "The remaining notes are on the crystal's structure and ground state.", "The gap in r²SCAN is typically 20 to 30% too narrow, by our tests."], "caution": "Some of these results are doubtful; see the notes after them.", "structure": {"cell": {"a": 5.05, "c": 13.12}, "sites": [["Mo", "3a", 0, 0, 0], ["Te", "3b", 0, 0, 0.5], ["O", "18f", -0.0002, 0.3927, 0.2506]], "relaxed_in": "r²SCAN", "starting_structure": "a calculated one from the Alexandria database"}, "values": {"host_band_gap_eV": 2.87, "stable_charges": [6, 5, 4, 2], "further_charges_may_be_stable": true, "transition_levels": [{"charges": "+6/+5", "above_valence_band_eV": 1.91, "below_conduction_band_eV": 0.96, "kind": "electron localised at the defect"}, {"charges": "+5/+4", "above_valence_band_eV": null, "below_conduction_band_eV": null}, {"charges": "+4/+2", "above_valence_band_eV": 2.67, "below_conduction_band_eV": 0.21}], "formation_energy_with_fermi_level_at_valence_band_top_eV": {"+6": -10.87, "+5": -8.96, "+4": -6.35, "+2": -1.02}, "formation_energy_with_fermi_level_in_mid_gap_eV": -2.25, "growth_for_these_energies": {"chemical_potentials_from_elements_at_0_K_eV": {"Mo": -6.94}, "in_equilibrium_with": ["the phases into which the crystal would decompose, in its place", "solid MoO₃ from the Materials Project", "solid TeO₃ from the Materials Project", "solid Te₂O₅ from the Materials Project"]}, "unpaired_electrons": {"+6": 0, "+5": 1, "+4": 0, "+2": 0}, "capture_of_a_carrier": {"charge_before": 5, "captures": "hole", "zero_phonon_line_eV": 1.91, "relaxation_energy_eV": 0.8, "mean_phonon_energy_meV": 63, "huang_rhys_factor": 12.7, "classical_barrier_to_nonradiative_capture_eV": 0.39, "emission_peak_if_radiative_eV": 1.11, "emission_width_at_300_K_eV": 0.58}}, "ground_state": {"method": "r²SCAN", "program": "our DFT code", "energy_above_hull_meV_per_atom": 56, "magnetic_order": "none"}, "notes_on_the_results": {"notes": ["Aligned by the mean electrostatic potential, HSE06's valence-band top lies 0.76 eV below r²SCAN's, and its conduction-band bottom 0.16 eV above r²SCAN's, whose gap is 1.95 eV with the supercell's settings. These values leave out spin–orbit coupling, which hardly changes the ground state's gap. Unless it is said below, a deep level stays put while those edges move, so its depth changes by that edge's shift.", "At the level (+6/+5) the electron is localised on a single Mo (one with 6 O neighbours). Its energy is taken from the orbital that it fills, in the distorted cell with that orbital empty, since r²SCAN would spread it out, and moves with the conduction-band bottom from r²SCAN to HSE06. The level (+5/+4) isn't settled, since if the localised electron comes out too deep, it comes out too near the conduction band. The crossing (+6/+4) doesn't depend on that, and lies 2.26 eV above the valence-band top. The level (+4/+2) is where those two charges cross, but the charge +3 may be stable between them, since its electron might trap itself in so polar a crystal, and no distortion that would trap it was calculated. The charge of +2 may not be stable at all, since the state at a charge of +3 may lie lower. It isn't known whether the defect can turn negative.", "At a charge of +4, it has 5 O at 1.74 to 2.05 Å. At a charge of +2, it has 6 O at 1.78 to 2.16 Å. At a charge of +6, it has 6 O at 1.86 to 2.03 Å. At a charge of +5 the defect has the localised electron. 66% of its orbital is on one Mo, with 8% on one O nearby. The Mo's 6 bonds to O, of 1.86 to 2.03 Å, change by between −0.08 and +0.14 Å.", "By these energies the crystal can't form from O₂ at 1000 K and 1 bar (−1.10 eV for O), so, of the growths that its competing phases allow, the one that needs the least of that gas is taken, whether or not it is the best. These energies put the crystal 56 meV per atom above its competing phases of other formulas, so it is taken as level with them, which narrows the chemical potentials' range or fixes them. From its element at 0 K, whatever else that would form, it costs 6.94 eV less.", "At a charge of +5 the defect can capture a hole from the valence-band top, which frees 1.91 eV. The atoms then move, by 2.1 amu^½ Å in mass-weighted distance, and give 0.80 eV to phonons, so the emission peaks at 1.11 eV. Of that relaxation, 0.36 eV is the correction for the cell's size, mostly for the ions' polarisation beyond it. The motion and its forces are only those within the cell. By the forces that set off that motion, the phonons' mean energy is 63 meV, and so the Huang–Rhys factor is 13. That makes the band 0.53 eV wide at half its height in the cold, and 0.58 eV at 300 K. The two states' parabolas cross 0.39 eV up, which is the classical barrier to capture without light. Any error in HSE06's gap passes into these energies. Stiff modes rule the phonons' mean energy, so the Huang–Rhys factor is a lower bound. This isn't the light of a transition within Mo's own d or f shells, which wasn't calculated. The hole is taken from its band's edge, though by this method it first traps itself in this crystal, by 0.51 eV, which would lower the zero-phonon line by as much. In our tests in GaN, this method's emission peaks were 0.15 to 0.9 eV too low.", "Where Mo has a partly filled d or f shell, its levels are less sure, since r²SCAN misplaces such a shell. At a charge of +6 the correction for the cell's size is 2.5 eV. It takes the charge as a point, and hasn't been tested here at so high a charge, so what rests on that state is less sure than usual.", "These further numbers aren't settled. A state at a charge of +3 isn't counted, since this method can't put a further, loosely held electron on the same footing as the trapped first one. If it is counted, then by r²SCAN's own states, at +6, +5, +4, +3 and +2, without the trapped one, (+4/+3) lies 0.19 eV inside the conduction band. A carrier in a wide orbital is counted from its band edge there, and moves with it from r²SCAN to HSE06. The energy of so spread an electron depends on the cell. At its one k-point, the perfect crystal's lowest empty level lies 0.32 eV above the conduction-band bottom. With a calculated band mass of 0.74 free-electron masses, a hydrogen-like model would bind the electron at a charge of +1 by roughly 0.014 eV.", "Whether a charge more negative than +2 is stable isn't known, since that turns on an energy that this method can't give.", "These numbers aren't settled, and are only for information. With the Fermi level at the valence-band top, the formation energy came out at 1.84 eV or less at a charge of +1 and 4.71 eV or less at 0. A bound isn't a run's energy, but that of the next charge with a weakly bound carrier added. Counted from the valence-band top, the runs put the level (+5/+4) at 2.61 eV.", "With the Fermi level less than 1.81 eV above the valence-band top its energy is below zero, so it would form until it had pushed the Fermi level back. No growth is in equilibrium with so unstable a crystal. Its own atoms' chemical potentials are on average 0.06 eV higher than those that are used, and one element's may be many times that, which would shift the formation energies, but not the levels.", "The size correction reaches 2.5 eV, so the energy at a charge of +6 and +4 is less sure. Each charge's spin was chosen at a k-point that splits degenerate levels, and in PBEsol unless another came close there, so a higher one may be the true one. Only its likeliest places were calculated, so a lower one may have been missed. Only the nearest neighbours are listed, so longer bonds may be left out. In such a compound of Mo, HSE06's gap may be too wide as well as too narrow, and the levels' depths err with it. The edges' error also passes into the formation energies of charged states, and of those with a shallow or localised carrier."], "on_the_method": {"known_error": "This sort of defect wasn't checked systematically, but donors' levels deeper than 0.1 eV were 0.4 eV from measured ones on average, and anion vacancies' 0.6 eV; formation energies were 0.5 eV off for Schottky and Frenkel pairs, nearly all in halides, and a like calculation of neutral oxygen vacancies was 0.8 eV off."}}, "run_times": {"this_property": ["Our DFT code, r²SCAN single point (8 atoms, 98 k-points): 6 s on 4 vCPUs (Intel Xeon).", "Our DFT code, HSE06 single point with band energies (8 atoms, 98 k-points, bands at 3 k-points): 28 s on 16 vCPUs (Intel Xeon).", "Our DFT code, r²SCAN single point with band energies (8 atoms, 6×6×6 k-mesh, bands at 4 k-points): 7 s on 4 vCPUs (Intel Xeon).", "Our DFT code, r²SCAN DFPT Γ-point phonons, permittivity and Born charges with their ground state (8 atoms, 162 k-points, further k-points of its own for the field's response): 69 s on 16 vCPUs (Intel Xeon).", "pydefect, finite-size charge corrections, 26 runs: 2 to 3 s each on 4 vCPUs, summing to 53 s.", "Its runs, timed or not, include those on the perfect crystal, and any on an element, but not those behind its hull of competing phases."]}}